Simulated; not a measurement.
{"formula": "La2OsAgC", "space_group": "P4/mmm", "property": "Bader charges", "method": {"name": "r²SCAN, with Bader's analysis of the density", "program": "our DFT code", "known_error": "In our tests on over 100 crystals, our DFT code's and VASP's mean charges of an element differed by 0.01 e in the median, and by about 0.3 e at most, in perchlorates, where our DFT code's match a calculation with all the electrons."}, "notes": ["A Bader charge is not an oxidation state: in a salt it's usually smaller, and in an alloy it also counts how the atoms share the space.", "Our own script averages the atoms' charges, and gives any maximum of the density on a bond between two like atoms of a non-metal or metalloid to those atoms.", "Electrons between the atoms, as in an electride, count as an atom's unless the density has a maximum there.", "The values leave out spin–orbit coupling."], "values": {"mean_charges_e": {"La": 1.54, "Os": -0.63, "Ag": -0.97, "C": -1.47}, "mean_basin_volumes_Å3": {"La": 22.3, "Os": 26.6, "Ag": 28.8, "C": 12.3}}, "structure": {"cell": {"a": 5.368, "c": 3.9}, "sites": [["La", "2e", 0, 0.5, 0.5], ["Os", "1a", 0, 0, 0], ["Ag", "1c", 0.5, 0.5, 0], ["C", "1b", 0, 0, 0.5]], "relaxed_in": "r²SCAN", "starting_structure": "a calculated one from the Open Quantum Materials Database"}, "ground_state": {"method": "r²SCAN", "program": "our DFT code", "energy_above_hull_meV_per_atom": 1, "magnetic_order": "none"}, "run_times": {"this_property": ["Our DFT code, r²SCAN single point with Bader charges (5 atoms, 784 k-points): 23 s on 4 vCPUs (Intel Xeon)."]}}